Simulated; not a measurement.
{"formula": "CoZn2Ga", "space_group": "Pmmn", "property": "magnetocrystalline anisotropy and orbital moments", "method": {"name": "r²SCAN with spin–orbit coupling, in the projected form, by second variation, summed by tetrahedra", "program": "dft", "known_error": "On 20 ferromagnetic metals in our tests, given their measured structures and orders, it had the measured easy direction for 16 and the anisotropy constant within a factor of two for 10, but another order can reverse its sign. r²SCAN has no unique form for spins that can tilt. On 60 random magnets with small cells, in the DFT code but with smearing, older PAW data and coarser k-meshes, the spin–orbit part in its multicollinear form, which we trust less, differed from the projected form's by a median of 21%, and had the other sign for 6. In the projected form, second variation came within 10% of self-consistent runs for 56 of the 58 of those that had both."}, "notes": ["In the calculated order, spins are opposed in half of the Co–Co pairs at 3.62 Å and in all at 4.17 Å. The real crystal's pattern can be another.", "The anisotropy is for 0 K, and includes the dipolar energy. We haven't tested the orbital moments against measurements.", "The remaining notes are on the crystal's structure and ground state.", "r²SCAN puts the magnetic metals Cr, Fe and Co too low in energy beside many of their compounds, so one that has been made can seem unstable, most of all where that element is among its competing phases."], "caution": "The crystal's structure or ground state is in some doubt; see the notes after the results.", "structure": {"origin_choice": 2, "cell": {"a": 4.171, "b": 5.128, "c": 4.786}, "sites": [["Co", "2a", 0.25, 0.25, 0.1546], ["Zn", "4e", 0.25, 0.0032, 0.6526], ["Ga", "2b", 0.25, 0.75, 0.1265]], "relaxed_in": "r²SCAN", "starting_structure": "a calculated one from the Open Quantum Materials Database"}, "values": {"anisotropy_constant_MJ_per_m3": 0.22, "anisotropy_energy_meV_per_magnetic_atom": 0.07, "easy_axis": "[−0.46 0 1]", "hard_axis": "[1 0 0.35]", "direction_is_clear_of_the_k_point_error": true, "orbital_moments_μB": {"spins along [−0.46 0 1]": {"Co": 0.058}, "spins along b": {"Co": 0.048}}}, "ground_state": {"method": "r²SCAN", "program": "dft", "energy_above_hull_meV_per_atom": 112, "magnetic_order": "antiferromagnetic"}, "notes_on_the_results": {"notes": ["Spin–orbit coupling is added to the collinear state by second variation. In r²SCAN the spin moments within atomic spheres are Co ±0.71 μB.", "The easiest direction is [−0.46 0 1]. Spins along b cost 0.070 meV per magnetic atom more, and along [1 0 0.35], the hardest, 0.152. The barrier between the first two is K = 0.220 MJ/m³, to within about 0.022 from the k-points and how they are summed. The order has less symmetry than the crystal, and these directions are for one of its domains.", "In meV per magnetic atom, the energy along b less that along [−0.46 0 1] is made of +0.067 from spin–orbit coupling in second variation with smearing, +0.004 from removing the smearing and +0.000 from the dipolar fields between the atoms (without a sample's shape). Half the change in each element's spin–orbit energy is Co +0.057, Zn +0.003, Ga +0.007. That splits what two elements cause together equally between them, and would add up to the first part if second order were exact.", "Orbital moments are means over a site's atoms, projected on orthogonalised (Löwdin) atomic orbitals, in second variation, and positive where parallel to the atom's spin.", "The dipolar part is summed over the spin density of the run without spin–orbit coupling. It leaves out each atom's field on itself, taking an atom to be all the points that lie nearest to it.", "In its projected form, r²SCAN sees the spin density only along the direction that is being tested, so a tilt of the spins away from that direction has no exchange field.", "The finest k-mesh has 1,536 points. The directions' energies are summed on it by tetrahedra, which have no smearing but converge more slowly with the k-mesh. The density, the spin and orbital moments and the elements' shares have a Gaussian smearing of 0.1 eV. The PAW data and the cutoff, of 561 eV, are the defaults of the DFT code.", "The remaining notes are on the crystal's structure and ground state.", "DFT often gives a metal weak moments that the real one lacks, so this one's may not be real.", "In its magnetic order, a distortion shifts atoms by up to 0.02 Å, which is averaged out in the structure that is given."]}, "run_times": {"this_property": ["r²SCAN single point (16 atoms, 192 k-points, spin-polarised): 41 s on 8 vCPUs (Intel Xeon).", "NumPy and SciPy, dipolar sum over the spin density: 5 s on 8 vCPUs (Intel Xeon).", "r²SCAN single point with force-theorem magnetic anisotropy, continued from the converged state (16 atoms, 192 k-points, 1,536-point k-mesh for the non-self-consistent bands, spin-polarised): 9.1 min on 8 vCPUs (Intel Xeon).", "Together these used 79 vCPU-minutes."]}}